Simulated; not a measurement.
{"material": "amorphous Hf₆₇Y₃₃ oxide", "family": "amorphous high-κ oxides", "design": {"base": "Hf", "second": "Y", "second_percent": 33, "third": null, "third_percent": 0, "fourth": null, "fourth_percent": 0, "nitrogen": 0}, "nominal_atomic_percent": {"Hf": 23.63, "O": 64.73, "Y": 11.64}, "method": "The learned potential PET-MAD-S 1.6 cooled 6 melts of about 102 atoms (starting temperature 4300 to 4500 K) at 97 to 290 K/ps, with its pressure corrected to DFT's, to 45% of their starting temperature, and then to 300 K in a few ps. r²SCAN+rVV10 then relaxed each glass's atoms and volume at 0 K. Springs kept the hot anions from pairing. So fast a quench leaves more disorder than a real glass has, and the composition may really crystallise or unmix. VASP then calculated the cells in r²SCAN+rVV10 at one k-point, without spin. A cell counts as relaxed if no force is over 0.15 eV/Å. A learned potential proposes how the ions follow a strain or a field, and directions in which it slides are pinned. That can leave one cell's modulus a fifth too high. The moduli are Voigt's averages, an upper bound. Neighbours are counted within 1.32 times the cation's usual distance to its three nearest anions, and their means are over the cations. The mean bond length averages each kind of bond's median. The formation energy is from the elements' crystals and molecules, whose runs had their own cutoff and k-meshes, with no correction. The electrons' responses are plain r²SCAN's. The spectrum is of independent electrons on a finer mesh, with the empty bands raised by HSE06's shift. Tauc's line is fitted where α is 30,000 to 200,000 per cm, and no gap is given where it ends well below the cells' lowest transitions. The index is at 633 nm, from ε∞ in a finite field, with that spectrum's dispersion.", "check_against_measurements": {"summary": "Against measurements on dense films and bulk glasses of oxides and oxynitrides, this method's mean error, and its root-mean-square error in a change, were: density 1% low and 5% (45 cases); Young's modulus 18% low and 21% (29 cases); index 1% high and 3% (34 cases); dielectric constant κ 3% low and 37% (76 cases); Tauc gap 13% low and 23% (31 cases, and 1 with no value). Over amorphous materials of all sorts, they were 1% high and 2% for 50 bond lengths, and 1% high and 13% for 53 coordination numbers. No formation energy or thermal conductivity was compared.", "properties": {"density": {"bar": "met", "least_change_taken_as_resolved": "12%"}, "Young's modulus": {"bar": "missed, with an error in a change of 21% (23% among films), against a bar of 11% and 64% for predicting no change", "least_change_taken_as_resolved": "26%"}, "refractive index": {"bar": "missed, with an error in a change of 4.1% among films, against a bar of 3.5% and 19% for predicting no change", "least_change_taken_as_resolved": "7%"}, "dielectric constant κ": {"bar": "missed, with an error in a change of 37% (45% among films), against a bar of 15% and 90% for predicting no change", "least_change_taken_as_resolved": "57%"}, "Tauc gap": {"bar": "missed, with an error in a change of 23%, against a bar of 9% and 39% for predicting no change", "least_change_taken_as_resolved": "26%"}, "mean bond length": {"bar": "missed, with an error in a change of 2.7% among films, against a bar of 2% and 22% for predicting no change", "least_change_taken_as_resolved": "4%"}, "mean coordination number": {"bar": "missed, with an error in a change of 13% (15% among films), against a bar of 10% and 69% for predicting no change", "least_change_taken_as_resolved": "17%"}}}, "density_g_per_cm3": {"mean": 8.119, "standard_error": 0.042, "cells": 6}, "youngs_modulus_gpa": {"mean": 144.346, "standard_error": 2.747, "cells": 5}, "refractive_index": {"mean": 2.062, "standard_error": 0.005, "cells": 4}, "static_dielectric_constant": {"mean": 19.309, "standard_error": 0.822, "cells": 4}, "tauc_gap_ev": {"mean": 5.451, "standard_error": 0.036, "cells": 4}, "mean_coordination": {"mean": 6.463, "standard_error": 0.031, "cells": 6}, "mean_bond_length_angstrom": {"mean": 2.177, "standard_error": 0.002, "cells": 6}, "formation_energy_ev_per_atom": {"mean": -3.793, "standard_error": 0.007, "cells": 6}, "reuss_lower_bound_on_youngs_modulus_gpa": 134.802, "neighbours": {"Hf": {"O": {"number": 6.257, "median_distance_angstrom": 2.099}}, "O": {"Hf": {"number": 2.275, "median_distance_angstrom": 2.099}, "Y": {"number": 1.25, "median_distance_angstrom": 2.32}}, "Y": {"O": {"number": 6.875, "median_distance_angstrom": 2.32}}}, "spectrum": {"note": "Near and below the gap it includes the defect states that so fast a quench leaves.", "photon_energy_ev": [4.5, 5.0, 5.5, 6.0, 6.5, 7.0, 7.5, 8.0, 8.5], "epsilon_2": [0.0, 0.003, 0.054, 0.366, 1.197, 2.545, 3.921, 4.964, 5.402]}, "notes_on_the_results": {"remarks": ["3 of the 6 melts showed Bragg peaks at first, and ended amorphous only when cooled again, faster.", "Cell 5 gave no elastic constants. They came out unstable, which this method's noise can cause.", "HSE06's highest filled and lowest empty levels at Γ, which may be a defect's, lie 5.04, 5.44, 5.20, 4.89 eV apart in the cells. It puts the six levels on each side of the gap 1.09 eV further apart, on average, than r²SCAN does.", "Tauc's line is fitted to the cells' mean r²SCAN spectrum of independent electrons, raised by that much, where α is 30,000 to 200,000 cm⁻¹. α first reaches 10,000 cm⁻¹ at 5.65 eV and 100,000 cm⁻¹ at 6.35 eV.", "The cells' own indices are 2.048, 2.071, 2.064, 2.065, and those cells' mean density is 8.174 g/cm³."]}, "run_times": ["melt and quench on the learned potential PET-MAD-S 1.6 (with VASP's single points, to correct its pressure), 5 runs (102 atoms): 7,553 to 11,276 s each on 4 vCPUs (AMD EPYC).", "r²SCAN+rVV10 relaxation in VASP, 6 runs (102 atoms): 364 to 629 s each on 16 vCPUs (AMD EPYC, Intel Xeon).", "r²SCAN response to a field in VASP, 4 runs (102 atoms): 1,213 to 3,642 s each on 16 vCPUs (AMD EPYC, Intel Xeon).", "r²SCAN+rVV10 force constants in VASP, 4 runs (102 atoms): 538 to 817 s each on 16 vCPUs (AMD EPYC, Intel Xeon).", "r²SCAN+rVV10 elastic constants in VASP, 5 runs (102 atoms): 798 to 1,591 s each on 16 vCPUs (AMD EPYC, Intel Xeon).", "HSE06 levels in VASP, 4 runs (102 atoms): 257 to 813 s each on 16 vCPUs (AMD EPYC).", "r²SCAN optical spectrum in VASP, 4 runs (102 atoms): 841 to 1,230 s each on 16 vCPUs (AMD EPYC).", "melt and quench on the learned potential PET-MAD-S 1.6 (102 atoms): 3,647 s on 4 vCPUs (Intel Xeon).", "r²SCAN+rVV10 elastic constants in VASP, with no result: 1,536 s on 16 vCPUs (Intel Xeon)."]}